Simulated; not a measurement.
{"material": "amorphous La₅₇Si₃₁Al₆Y₆ oxynitride with 29% N", "family": "amorphous high-κ oxides", "design": {"base": "La", "second": "Y", "second_percent": 6, "third": "Si", "third_percent": 31, "fourth": "Al", "fourth_percent": 6, "nitrogen": 29}, "nominal_atomic_percent": {"Al": 2.45, "La": 23.31, "N": 17.14, "O": 41.97, "Si": 12.68, "Y": 2.45}, "method": "One cell of this glass, which learned potentials quenched from the melt and DFT then relaxed. One cell's values scatter about the glass's. Springs kept the hot anions from pairing. So fast a quench leaves more disorder than a real glass has, and the composition may really crystallise or unmix. VASP then calculated the cells in r²SCAN+rVV10 at one k-point, without spin. A cell counts as relaxed if no force is over 0.15 eV/Å. A learned potential proposes how the ions follow a strain or a field, and directions in which it slides are pinned. That can leave one cell's modulus a fifth too high. The moduli are Voigt's averages, an upper bound. Neighbours are counted within 1.32 times the cation's usual distance to its three nearest anions, and their means are over the cations. The mean bond length averages each kind of bond's median. The formation energy is from the elements' crystals and molecules, whose runs had their own cutoff and k-meshes, with no correction. The electrons' responses are plain r²SCAN's. The spectrum is of independent electrons on a finer mesh, with the empty bands raised by HSE06's shift. Tauc's line is fitted where α is 30,000 to 200,000 per cm, and no gap is given where it ends well below the cells' lowest transitions. The index is at 633 nm, from ε∞ in a finite field, with that spectrum's dispersion.", "check_against_measurements": {"summary": "Against measurements on dense films and bulk glasses of oxides and oxynitrides, this method's mean error, and its root-mean-square error in a change, were: density 1% low and 5% (45 cases); Young's modulus 18% low and 21% (29 cases); index 1% high and 3% (34 cases); dielectric constant κ 3% low and 37% (76 cases); Tauc gap 13% low and 23% (31 cases, and 1 with no value). Over amorphous materials of all sorts, they were 1% high and 2% for 50 bond lengths, and 1% high and 13% for 53 coordination numbers. No formation energy or thermal conductivity was compared.", "properties": {"density": {"bar": "met", "least_change_taken_as_resolved": "12%"}, "Young's modulus": {"bar": "missed, with an error in a change of 21% (23% among films), against a bar of 11% and 64% for predicting no change", "least_change_taken_as_resolved": "26%"}, "refractive index": {"bar": "missed, with an error in a change of 4.1% among films, against a bar of 3.5% and 19% for predicting no change", "least_change_taken_as_resolved": "7%"}, "dielectric constant κ": {"bar": "missed, with an error in a change of 37% (45% among films), against a bar of 15% and 90% for predicting no change", "least_change_taken_as_resolved": "57%"}, "Tauc gap": {"bar": "missed, with an error in a change of 23%, against a bar of 9% and 39% for predicting no change", "least_change_taken_as_resolved": "26%"}, "mean bond length": {"bar": "missed, with an error in a change of 2.7% among films, against a bar of 2% and 22% for predicting no change", "least_change_taken_as_resolved": "4%"}, "mean coordination number": {"bar": "missed, with an error in a change of 13% (15% among films), against a bar of 10% and 69% for predicting no change", "least_change_taken_as_resolved": "17%"}}}, "known_limit": "In the comparison with measurements, five of nine films with much La or Zr had a calculated κ of 1.6 to 1.8 times the measured one, though two of LaLuO₃ had a third too little. So a rise in κ that comes from adding either may not be real.", "atoms_in_the_cell": {"Al": 2, "La": 23, "N": 17, "O": 41, "Si": 13, "Y": 2}, "density_g_per_cm3": 5.284, "youngs_modulus_gpa": 92.651, "mean_coordination": 5.675, "mean_bond_length_angstrom": 2.304, "formation_energy_ev_per_atom": -2.923, "bulk_modulus_gpa": 89.965, "shear_modulus_gpa": 34.874, "failures": [], "structure_from_the_learned_potential": {"cubic_cell_side_angstrom": 11.365, "positions_angstrom": {"Al": [[1.922, 3.442, 6.717], [0.511, 10.425, 8.722]], "La": [[2.899, 1.91, 9.732], [9.758, 6.501, 2.281], [11.166, 5.85, 6.546], [10.502, 7.866, 10.224], [10.919, 1.958, 4.252], [5.137, 8.705, 6.108], [3.026, 1.949, 2.325], [7.943, 4.259, 4.842], [3.17, 6.208, 8.037], [5.639, 5.992, 2.83], [2.289, 7.649, 3.797], [1.626, 9.88, 0.626], [1.624, 5.478, 0.821], [5.337, 9.897, 2.585], [7.604, 6.956, 8.072], [11.235, 2.088, 0.65], [6.176, 2.07, 0.223], [3.215, 0.51, 6.037], [9.454, 10.127, 2.678], [9.785, 4.082, 9.554], [6.298, 1.317, 4.215], [8.771, 10.879, 9.911], [9.164, 10.066, 6.443]], "N": [[3.122, 4.857, 3.496], [11.174, 10.148, 10.36], [9.067, 8.402, 0.847], [1.014, 3.213, 2.546], [3.512, 6.21, 10.83], [9.799, 2.639, 7.553], [7.742, 6.41, 3.67], [3.018, 8.641, 7.813], [1.681, 7.069, 6.085], [8.352, 5.182, 0.727], [7.497, 8.443, 5.976], [4.939, 10.55, 7.932], [1.915, 9.712, 5.421], [5.471, 1.607, 9.362], [6.966, 7.218, 10.541], [5.698, 4.296, 4.701], [7.706, 0.546, 7.857]], "O": [[8.837, 6.162, 6.013], [10.386, 0.816, 2.296], [8.498, 1.613, 5.392], [0.003, 4.348, 11.223], [10.009, 6.158, 8.63], [8.84, 9.097, 8.649], [0.795, 9.553, 2.938], [7.378, 3.319, 7.024], [3.454, 4.432, 6.219], [7.506, 4.837, 9.478], [0.379, 2.059, 9.348], [7.039, 3.192, 2.287], [5.362, 6.71, 7.47], [0.651, 5.861, 3.226], [1.664, 0.55, 3.933], [3.137, 2.367, 7.534], [4.841, 10.838, 4.627], [9.638, 8.183, 4.335], [6.972, 9.905, 11.244], [0.32, 8.995, 7.629], [9.511, 3.824, 2.761], [2.204, 11.081, 8.545], [10.782, 10.879, 4.775], [0.607, 7.488, 0.6], [8.696, 2.516, 0.336], [0.964, 4.017, 5.156], [4.248, 4.239, 9.235], [3.486, 8.734, 1.531], [5.52, 1.377, 6.589], [1.96, 0.922, 0.499], [5.146, 0.905, 1.874], [3.797, 2.406, 4.561], [7.438, 10.862, 3.289], [4.626, 7.789, 3.98], [10.72, 0.125, 7.894], [3.556, 9.739, 10.296], [1.231, 4.586, 7.864], [0.855, 1.894, 6.61], [5.809, 4.784, 0.086], [6.274, 8.003, 1.498], [3.651, 3.468, 0.268]], "Si": [[4.293, 4.74, 10.77], [1.686, 8.629, 6.726], [7.211, 5.564, 10.9], [11.161, 1.717, 7.857], [4.046, 4.056, 4.713], [8.428, 3.669, 1.545], [0.938, 10.481, 4.28], [8.313, 7.381, 4.94], [7.46, 8.387, 0.365], [5.922, 0.603, 8.046], [3.522, 9.994, 8.686], [8.32, 1.974, 7.031], [1.436, 4.451, 3.623]], "Y": [[4.661, 8.071, 11.138], [5.255, 3.401, 7.482]]}}, "structure_relaxed_by_dft": {"cubic_cell_side_angstrom": 11.377, "positions_angstrom": {"Al": [[1.895, 3.449, 6.738], [0.504, 10.38, 8.72]], "La": [[2.939, 1.853, 9.736], [9.776, 6.496, 2.29], [11.212, 5.942, 6.548], [10.426, 7.874, 10.287], [10.927, 1.958, 4.234], [5.116, 8.668, 6.122], [3.03, 1.976, 2.334], [7.952, 4.264, 4.822], [3.18, 6.171, 8.063], [5.657, 5.984, 2.822], [2.305, 7.668, 3.766], [1.6, 9.879, 0.626], [1.607, 5.495, 0.809], [5.35, 9.895, 2.627], [7.614, 6.937, 8.065], [11.259, 2.101, 0.625], [6.191, 2.03, 0.21], [3.223, 0.52, 6.041], [9.464, 10.138, 2.677], [9.782, 4.12, 9.546], [6.294, 1.335, 4.217], [8.749, 10.919, 9.857], [9.129, 10.085, 6.409]], "N": [[3.12, 4.887, 3.5], [11.173, 10.131, 10.377], [9.064, 8.368, 0.924], [1.014, 3.251, 2.525], [3.474, 6.201, 10.812], [9.79, 2.576, 7.674], [7.742, 6.419, 3.667], [3.059, 8.623, 7.836], [1.769, 7.071, 6.068], [8.342, 5.216, 0.747], [7.477, 8.423, 5.986], [4.909, 10.6, 7.9], [1.931, 9.73, 5.434], [5.567, 1.585, 9.373], [7.002, 7.266, 10.546], [5.699, 4.31, 4.736], [7.71, 0.506, 7.744]], "O": [[8.884, 6.156, 5.99], [10.403, 0.813, 2.275], [8.571, 1.701, 5.367], [11.344, 4.383, 11.229], [10.007, 6.201, 8.625], [8.822, 9.108, 8.639], [0.803, 9.574, 2.943], [7.417, 3.34, 7.03], [3.434, 4.424, 6.228], [7.497, 4.857, 9.507], [0.438, 2.02, 9.369], [7.036, 3.219, 2.286], [5.366, 6.617, 7.469], [0.642, 5.896, 3.273], [1.665, 0.563, 3.945], [3.128, 2.378, 7.56], [4.856, 10.851, 4.649], [9.644, 8.201, 4.354], [7.061, 9.969, 11.318], [0.349, 8.946, 7.627], [9.512, 3.832, 2.766], [2.193, 11.053, 8.539], [10.791, 10.892, 4.78], [0.574, 7.496, 0.62], [8.715, 2.555, 0.323], [0.943, 4.018, 5.16], [4.289, 4.214, 9.257], [3.455, 8.681, 1.534], [5.521, 1.426, 6.581], [1.974, 0.914, 0.502], [5.155, 0.903, 1.927], [3.792, 2.422, 4.565], [7.454, 10.85, 3.373], [4.641, 7.814, 3.983], [10.747, 0.081, 7.891], [3.59, 9.761, 10.308], [1.202, 4.622, 7.864], [0.835, 1.905, 6.623], [5.787, 4.866, 0.12], [6.251, 8.018, 1.485], [3.657, 3.454, 0.267]], "Si": [[4.285, 4.738, 10.786], [1.735, 8.627, 6.728], [7.209, 5.606, 10.928], [11.182, 1.679, 7.892], [4.041, 4.076, 4.72], [8.426, 3.694, 1.538], [0.945, 10.496, 4.299], [8.317, 7.382, 4.942], [7.471, 8.413, 0.389], [5.942, 0.605, 8.01], [3.533, 9.999, 8.688], [8.346, 1.979, 7.024], [1.431, 4.472, 3.631]], "Y": [[4.63, 8.049, 11.163], [5.287, 3.461, 7.462]]}}, "run_times": ["melt and quench on the learned potential PET-MAD-S 1.6 (with VASP's single points, to correct its pressure), 6 runs (98 to 100 atoms): 3,580 to 7,644 s each on 4 vCPUs (AMD EPYC, Intel Xeon).", "r²SCAN+rVV10 relaxation in VASP, 6 runs (98 to 100 atoms): 480 to 1,465 s each on 16 vCPUs (AMD EPYC).", "r²SCAN response to a field in VASP, 4 runs (98 to 100 atoms): 3,317 to 4,827 s each on 16 vCPUs (AMD EPYC).", "r²SCAN+rVV10 force constants in VASP, 4 runs (98 to 100 atoms): 808 to 1,313 s each on 16 vCPUs (AMD EPYC, Intel Xeon).", "r²SCAN+rVV10 elastic constants in VASP, 6 runs (98 to 100 atoms): 1,027 to 2,717 s each on 16 vCPUs (AMD EPYC, Intel Xeon).", "HSE06 levels in VASP, 4 runs (98 to 100 atoms): 393 to 558 s each on 16 vCPUs (AMD EPYC, Intel Xeon).", "r²SCAN optical spectrum in VASP, 4 runs (98 to 100 atoms): 859 to 2,112 s each on 16 vCPUs (AMD EPYC, Intel Xeon)."]}